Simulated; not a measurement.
{"formula": "Zn2In2Se5", "space_group": "R3m", "property": "effective masses", "method": {"name": "r²SCAN+rVV10 without spin–orbit coupling or phonons, as the bare bands' conductivity masses, averaged over each edge's carriers at 300 K", "program": "The DFT code and BoltzTraP2 26.3.1"}, "notes": ["A carrier's mass is the harmonic mean over directions.", "The distance to the next band is the least at one k-point, among the states within 0.1 eV of the edge.", "A density-of-states mass gives the effective density of states at 300 K, and can lie under the conductivity mass where a band isn't parabolic.", "Spin–orbit coupling on its heavy atoms can change the masses markedly.", "Spin–orbit coupling splits a degenerate valence top, and can make the holes' density-of-states mass lighter.", "Values are capped at 50 mₑ. A heavier mass is only rough, and the interpolation's noise can make it far too light.", "Coordinates of k are in the reciprocal axes of the conventional cell."], "caution": "Some of these results are doubtful; see the notes after them.", "structure": {"cell": {"a": 4.03, "c": 48.187}, "sites": [["Zn", "3a", 0, 0, 0], ["Zn", "3a", 0, 0, 0.1702], ["In", "3a", 0, 0, 0.406], ["In", "3a", 0, 0, 0.5856], ["Se", "3a", 0, 0, 0.0967], ["Se", "3a", 0, 0, 0.2236], ["Se", "3a", 0, 0, 0.3519], ["Se", "3a", 0, 0, 0.4888], ["Se", "3a", 0, 0, 0.9512]], "relaxed_in": "r²SCAN+rVV10", "starting_structure": "a calculated one from the Alexandria database"}, "values": {"electron_mass_mₑ": 0.089, "electron_masses_by_direction_mₑ": {"in the ab plane": 0.081, "along c": 0.11}, "electron_density_of_states_mass_mₑ": 0.075, "effective_density_of_conduction_states_at_300_K_per_cm3": 5.2e+17, "conduction_bottom_at": "Γ", "distance_to_the_next_conduction_band_eV": 0.92, "hole_mass_mₑ": 0.8, "hole_masses_by_direction_mₑ": {"in the ab plane": 0.54, "along c": "over 50"}, "hole_density_of_states_mass_mₑ": 2.0, "effective_density_of_valence_states_at_300_K_per_cm3": 6.8e+19, "valence_top_at": "zone-boundary point k = (0, 0, 1.5)", "distance_to_the_next_valence_band_eV": 0.0}, "ground_state": {"method": "r²SCAN+rVV10", "program": "dft", "energy_above_hull_meV_per_atom": 72, "magnetic_order": "none"}, "notes_on_the_results": {"notes": ["The valence band comes within 0.02 eV of its top at Γ too.", "Holes, whose edge lies at the zone-boundary point k = (0, 0, 1.5): 0.54 mₑ in the ab plane and 75 along c, with a harmonic mean of 0.80. Their band comes within 0.02 eV of that edge at Γ, where the gap counts as direct. Their density-of-states mass, with all bands and valleys, is 1.95 mₑ. Two bands meet at the edge, to within 5 meV.", "The gap of these bands, 0.15 eV, is well under HSE06's with spin–orbit coupling, 0.41, so a light band's mass is probably too light.", "The remaining notes are on the crystal's structure and ground state.", "In r²SCAN+rVV10, a gap as narrow as this crystal's is often half the real one, or less."], "on_the_method": {"known_error": "These bands' gap is far from HSE06's, which our tests don't cover, and a light band's mass can then be off by a factor of two or more."}}, "run_times": {"this_property": ["r²SCAN+rVV10 single point with band energies, 2 runs (9 atoms, 121 k-points): 8 s (bands at 1 k-point) and 20 s (bands at 30 k-points) on 4 vCPUs (AMD EPYC).", "r²SCAN+rVV10 single point with band energies, 5 runs (9 atoms, 121 k-points): from 11 s (bands at 85 k-points) to 33 s (bands at 320 k-points) on 16 vCPUs (AMD EPYC), summing to 90 s.", "BoltzTraP2, band interpolation and Boltzmann transport (9 atoms, 3 bands, 317 irreducible k-points): 11 s on 4 vCPUs (AMD EPYC).", "Together these used 27 vCPU-minutes."]}}